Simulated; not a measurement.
{"formula": "Rb6HBr3F2", "space_group": "C2/m", "property": "spin–orbit splittings at the band edges", "method": {"name": "r²SCAN with spin–orbit coupling", "program": "dft", "known_error": "In our tests on 11 semiconductors with no atom heavier than tellurium, r²SCAN's split-off energies were typically 5% under the measured ones (in Carrier and Wei, arXiv:cond-mat/0403409), while its gaps are usually too narrow, and its spin splittings have had only one test against measurement (Sakano et al., arXiv:1205.3005)."}, "notes": ["The bands, and so the gap, were made self-consistent with spin–orbit coupling, with no atom moved.", "The crystal has an inversion, which with time reversal keeps every level twofold, so no band's spins are split.", "Coordinates of k are in the reciprocal axes of the conventional cell.", "The remaining notes are on the crystal's structure and ground state.", "The gap in r²SCAN+rVV10 is typically 20 to 30% too narrow, by our tests."], "structure": {"cell": {"a": 7.608, "b": 13.179, "c": 7.755, "beta": 109.08}, "sites": [["Rb", "4i", 0.2767, 0, 0.8001], ["Rb", "8j", 0.2396, 0.172, 0.2034], ["H", "2a", 0, 0, 0], ["Br", "2d", 0, 0.5, 0.5], ["Br", "4h", 0, 0.1627, 0.5], ["F", "4g", 0, 0.3327, 0]], "relaxed_in": "r²SCAN+rVV10", "starting_structure": "a calculated one from the Alexandria database"}, "values": {"r²SCAN_gap_without_the_coupling_eV": 4.22, "r²SCAN_gap_with_the_coupling_eV": 4.22, "valence_top_at": "zone-boundary point k = (0, 0, 0.5)", "conduction_bottom_at": "Γ", "valence_spin_splitting_meV": 0, "valence_spin_splitting_coefficient_α_eV_Å": 0, "conduction_spin_splitting_meV": 0, "conduction_spin_splitting_coefficient_α_eV_Å": 0}, "ground_state": {"method": "r²SCAN+rVV10", "program": "dft", "energy_above_hull_meV_per_atom": 46, "magnetic_order": "none"}, "notes_on_the_results": {"notes": ["Without the coupling, neither edge is a threefold level that lies clear of the other bands, so no split-off energy is given."]}, "run_times": {"this_property": ["r²SCAN single point, 2 runs (12 atoms): 9 s (3×3×3 k-mesh) and 24 s (5×5×5 k-mesh) on 4 vCPUs (Intel Xeon).", "r²SCAN single point with band energies (12 atoms, 3×3×3 k-mesh, bands at 69 k-points): 11 s on 16 vCPUs (Intel Xeon).", "r²SCAN single point with band energies (12 atoms, 3×3×3 k-mesh, bands at 10 k-points): 12 s on 4 vCPUs (Intel Xeon).", "r²SCAN+SOC single point with band energies (12 atoms, 3×3×3 k-mesh, with a search for the band edges over many further k-points): 15 s on 16 vCPUs (Intel Xeon).", "Together these used 9.9 vCPU-minutes."]}}